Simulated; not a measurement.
{"step": "Al(CH3)2ClF* → Al(CH3)2F* + Cl*", "face": "RhAl(110)", "about": "Part of a network of reactions for the thermal atomic layer deposition of RhAl on itself. The slab was cut from the crystal at rev-vdW-DF2's lattice (a = 2.990 Å), and is 6.4 Å thick, with its lowest 50% of atoms held and Al and Rh outermost. In rev-vdW-DF2 it had the lowest surface energy of 8 endings of 5 low-index faces that aren't polar, each in its smallest cell, at chemical potentials midway between those of the film's equilibria with its two neighbouring solids. In rev-vdW-DF2's tests of this slab with Cl, CO and an adatom, a finer k-mesh than the energies' moved an energy of adsorption by up to 0.04 eV (2.3%), a wider cell (where the site was the same) by 0.009 eV (0.5%), and more held layers by 0.06 eV (3.7%), where the percentages are of those energies' mean size.", "method": "Plane-wave PAW DFT in our DFT code. rev-vdW-DF2 made the structures and vibrations, from starts that learned potentials proposed, and r²SCAN+rVV10, optB88-vdW and RPBE are single points on those structures. optB88-vdW is close kin to rev-vdW-DF2, so their agreement shows little, and RPBE has no dispersion, so it binds large fragments too weakly. A star marks what is adsorbed. Each fragment is alone in its cell on a clean face, where a film that grows is crowded and rough. Energies are electronic, with no zero-point energy unless they say so. The slab is Al32Rh32, with its lowest 32 atoms held, in a cell of 1.01 nm² by 25 Å, with a dipole correction. Its k-mesh is 2×2 shifted for structures and 3×3 for energies, which are extrapolated from a Gaussian smearing of 0.2 eV. Each energy had a search for lower electronic states. rev-vdW-DF2's also tested for a magnet, and the other methods have spin only where it found one. Wavenumbers are with the slab held still, so by the reduced mass the stretch of a bond to one of its atoms is too low, by up to about half where that atom is much the lighter. Reactants and products are each at their lowest found, and apart, from runs that aren't among those timed here. Atoms count as bonded within 1.22 times the sum of their covalent radii plus 0.1 Å, and hollows of different stacking aren't told apart.", "search": "The learned potential PET-MAD began 18 scans and 40 guesses with the bonds half made, and refined the lowest, which it also tried at 24 other places. Another learned potential climbed from 32 copies of the lowest tops. DFT tried 4 of the lowest paths, and a lower one may exist. Moves between sites and conformers are taken to be faster than the step. One calculator jumped between all these structures, which is the likely cause of any warning on its trajectory's energy.", "known_errors": ["Against 15 barriers of small molecules on Ru, Rh, Ir and NiAl, derived from measurements (three are those of functionals that match molecular beams, one of them RPBE), the mean absolute error was 0.41 eV (46% of the mean size) in rev-vdW-DF2, 0.50 (55%) in r²SCAN+rVV10, 0.35 (39%) in optB88-vdW and 0.16 (18%) in RPBE. On average rev-vdW-DF2 put the 7 from the gas 0.56 eV (77%) too low, the 5 splittings on the surface 0.29 eV (31%) too low and the 3 recombinations 0.28 eV (22%) too high. In rev-vdW-DF2, 29 differences between them of over 0.2 eV (0.87 on average) were 58% off, and 86% had the right sign. So rev-vdW-DF2 missed our pass mark (0.2 eV and 25%, with differences under 50% off and 85% right in sign). RPBE met it. Trends between faces are barely tested. No measured case had a halogen, a precursor or a large ligand, or was on Mo or a silicide.", "In all 26 whole reactions that were checked against tabulated enthalpies (of metal halides, carbonyls and RuO₄), all four methods put the way from the gaseous precursor to the film too far uphill, by a mean 1.6 to 1.9 eV a molecule (47% to 57% of the mean size). Their spread doesn't show this error, and how it's shared among the steps is unknown.", "A random 162 steps were searched again on PET-MAD alone, about three times as hard and from another seed. In rev-vdW-DF2 its top was over 0.1 eV lower (about 14% of a typical barrier) in 24, and that much higher in 11. Only 10 of the lower ones were converged saddles that lead to the products, and those were at most 0.5 eV lower.", "As a test of the program alone, VASP made r²SCAN+rVV10 single points on the same structures for 1099 steps of smaller fragments without spin. Its barriers differed from our DFT code's by a mean 0.004 eV (0.6% of their mean size), and by at most 0.03."], "outcome": "The top is a saddle that was converged on DFT's forces, with a negative curvature along its mode. DFT relaxations from its two sides gave the structures before and after it. Those could stop at 0.05 eV/Å, so either may be a shelf and no true minimum.", "top_above_the_reactants_eV": {"rev-vdW-DF2": 0.37, "r²SCAN+rVV10": 0.43, "optB88-vdW": 0.39, "RPBE": 0.41, "range": "0.06 eV, 15% of their mean size (0.06 eV without RPBE)"}, "reaction_energy_eV": {"rev-vdW-DF2": -0.38, "r²SCAN+rVV10": -0.46, "optB88-vdW": -0.22, "RPBE": -0.16, "range": "0.30 eV, 98% of their mean size (0.24 eV without RPBE)", "signs": "agree"}, "rates": {"about": "By transition-state theory, at kT/h over the highest in free energy of the top and the two sides, with no tunnelling, diffusion or count of equivalent paths. Where two fragments meet, a constant is per site, and is to be multiplied by both coverages. The adsorbate's atoms vibrate harmonically on a rigid slab, with imaginary modes and those under 50 cm⁻¹ raised to that, which understates the entropy of what is loosely bound.", "°C": [200, 300, 400], "forward": {"rev-vdW-DF2_zero_point_change_to_the_top_eV": 0.01, "rev-vdW-DF2_prefactor_over_the_top_at_300_°C_per_s": "6.3e+12", "log10_rate_constant_per_s": {"rev-vdW-DF2": [8.7, 9.5, 10.0], "r²SCAN+rVV10": [8.1, 8.9, 9.5], "optB88-vdW": [8.4, 9.2, 9.8], "RPBE": [8.3, 9.1, 9.7], "range": [0.6, 0.6, 0.5], "range_without_RPBE": [0.6, 0.6, 0.5]}}, "backward": {"rev-vdW-DF2_zero_point_change_to_the_top_eV": -0.02, "rev-vdW-DF2_prefactor_over_the_top_at_300_°C_per_s": "3.4e+13", "log10_rate_constant_per_s": {"rev-vdW-DF2": [5.7, 7.1, 8.0], "r²SCAN+rVV10": [4.2, 5.8, 7.0], "optB88-vdW": [7.1, 8.3, 9.1], "RPBE": [7.6, 8.7, 9.5], "range": [3.4, 2.9, 2.5], "range_without_RPBE": [2.9, 2.5, 2.1]}}}, "in_rev-vdW-DF2": {"apart": {"Al(CH3)2ClF*": "Cl to 1 Rh; F to 1 Al", "Al(CH3)2F*": "Al to 2 Al and 2 Rh; C to 1 Rh; F to 1 Al", "Cl*": "Cl to 1 Al and 2 Rh"}, "along_the_path": {"before": {"eV_against_the_top_on_the_structures_mesh": -0.38, "parting_Al1–Cl10_Å": 2.28, "bonded": "Cl to 1 Rh; F to 1 Al"}, "top": {"eV_against_the_top_on_the_structures_mesh": 0.0, "parting_Al1–Cl10_Å": 2.6, "bonded": "Cl to 1 Al and 2 Rh; F to 1 Al"}, "after": {"eV_against_the_top_on_the_structures_mesh": -0.45, "parting_Al1–Cl10_Å": 4.96, "bonded": "Al to 1 Al and 1 Rh; Cl to 1 Al and 2 Rh; F to 1 Al"}}, "at_the_top": {"bonds_to_the_slab_Å": {"Cl10–Al(s)": [2.48], "Cl10–Rh(s)": [2.63, 2.75], "F11–Al(s)": [1.87]}, "own_bonds_Å": {"Al1–C2": 1.95, "Al1–C6": 1.95, "Al1–Cl10": 2.6, "Al1–F11": 1.82}, "bader_charge_e": -0.85, "bader_charges_e": {"Al1": 2.3, "C2": -0.73, "C6": -0.72, "Cl10": -0.72, "F11": -0.97}, "work_function_eV": {"clean": 5.05, "with_it": 4.82}, "d_band_centre_of_the_bonded_atoms_when_clean_eV": -1.61, "largest_move_of_a_slab_atom_Å": 0.21, "wavenumbers_cm-1": "59i 37 60 71 77 94 120 125 139 145 166 196 205 330 477 559 590 637 688 701 704 1185 1192 1392 1395 1397 1401 2916 2924 2981 2989 3004 3010", "structure_Å": "Al1 0.00 0.00 2.95; C2 -1.86 -0.19 3.51; H3 -2.40 -0.89 2.85; H4 -2.41 0.76 3.50; H5 -1.91 -0.60 4.53; C6 1.61 0.47 3.94; H7 1.95 -0.39 4.54; H8 2.45 0.75 3.28; H9 1.44 1.31 4.63; Cl10 -0.13 2.40 1.96; F11 0.46 -1.53 2.08; Al(s) -1.29 3.32 -0.03; Rh(s) 1.41 3.22 -0.18; Rh(s) -0.27 0.84 -0.15; Al(s) 0.53 -1.63 0.21"}}, "run_times": ["a search for a fragment's poses with the learned potential PET-MAD (75 atoms): 691 s on 16 vCPUs (Intel Xeon).", "a search for a step's saddles with the learned potential PET-MAD (75 atoms): 1,385 s on 16 vCPUs (Intel Xeon).", "rev-vdW-DF2 search for a saddle and its ends in our DFT code, with the learned potential PET-MAD choosing the steps, 2 runs (75 atoms): 753 to 1,441 s each on 16 vCPUs (Intel Xeon).", "rev-vdW-DF2 relaxation of a slab in our DFT code (64 atoms): 21 s on 16 vCPUs (AMD EPYC).", "rev-vdW-DF2 single point on a slab in our DFT code, with a search for lower electronic states, 3 runs (64 to 75 atoms): 12 to 506 s each on 16 vCPUs (AMD EPYC, Intel Xeon).", "r²SCAN+rVV10 single point on a slab in our DFT code, with a search for lower electronic states, 2 runs (64 to 75 atoms): 72 to 335 s each on 16 vCPUs (AMD EPYC, Intel Xeon).", "optB88-vdW single point on a slab in our DFT code, with a search for lower electronic states, 2 runs (64 to 75 atoms): 21 to 42 s each on 16 vCPUs (AMD EPYC).", "RPBE single point on a slab in our DFT code, with a search for lower electronic states, 2 runs (64 to 75 atoms): 18 to 32 s each on 16 vCPUs (AMD EPYC).", "searches for saddles and their ends with a learned potential, and not DFT (75 atoms): 20 s on one shared H100.", "rev-vdW-DF2 force constants of an adsorbate by finite differences in our DFT code, 2 runs (75 atoms): 356 to 552 s each on 16 vCPUs (AMD EPYC, Intel Xeon)."]}